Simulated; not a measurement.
{"material": "amorphous SiO₂/largely crystalline HfO₂ with an oxide layer of 50% Gd and 50% Sm, at 3.6×10¹⁴ cations/cm²", "family": "thinner and thicker dipole layers between amorphous silica and largely crystalline hafnia", "design": {"dopant": "Sm", "codopant": "Gd", "share": 50, "cations": 4}, "added_cations_1e14_per_cm2": {"Gd": 1.81, "Sm": 1.81}, "method": "Learned potentials made this structure. NEP89 quenched the two films, and PET-MAD relaxed them, and then, with every mass set to 25 u, melted the middle of the stack at 5000 K, held it at 3200 K for 4.5 ps, cooled it to 1400 K in 9 ps and then to 100 K, and relaxed it. r²SCAN in VASP at 420 eV (PAW, Γ point, dipole correction) then relaxed it for up to 12 steps, towards 0.12 eV/Å. Atoms tagged 0 stayed where the potentials put them, and those tagged 2 moved as one body. A threshold shift is the vacuum step of a blank, which is the same stack with a layer of HfO₂, less this stack's. The learned potential is poor for open 4f shells, so it melted Y in place of Gd, and only the DFT relaxation tells the two apart. There Gd is trivalent, with its 4f electrons held in the core, so their levels are left out of the gap. The learned potential is poor for open 4f shells, so it melted Y in place of Sm, and only the DFT relaxation tells the two apart. There Sm is trivalent, with its 4f electrons held in the core, so their levels are left out of the gap. Our DFT code has no PAW file of Eu, Gd or Yb with 4f in the core, so VASP calculated these cells. The undoped ones are our DFT code's. The blank's layer has as many cations as this one. What HSE06 adds to the blank is taken from a blank with eight. No cell was tested for whether bonds still join the silica to the hafnia.", "check_against_measurements": "At this dose the method failed its check. With La, Al and Y, mean shifts from the blank were 0.165 V off, where predicting no shift gives 0.166, though the three came out in the measured order. From the stack with no layer, which wasn't the check's zero, they were 0.05 V off. The measured values were interpolated or scaled from other doses, and the other elements and quantities are unchecked at this one. Measured with Gd alone, in other stacks: about −0.35 V from a cap of unknown dose, though +0.11 V without the gate's silicon overlayer (Caraveo-Frescas et al., Applied Physics Letters, 2012). No measured shift was compared for Sm.", "limits": "There is no silicon channel, gate metal or fixed charge, and the layer was put at the interface by hand. The potentials have no explicit long-range electrostatics. PET-MAD's energies favour large dipoles more than r²SCAN's do, so it probably exaggerates differences between layers. The slab's free faces can set its gap. The melt's height is fixed by an assumed volume for each oxide, which the added thickness mostly repeats.", "note": "This is one small glass. Its step scatters from glass to glass by 0.6 to 1.2 V, depending on the layer, so only the mean of many is a prediction. A state's shares are of its weight inside VASP's PAW spheres, and another division would give other shares.", "caution": "Some of these results are doubtful; see the notes after them.", "zero_of_the_shifts": "The blank only adds HfO₂ to HfO₂, which should shift nothing, yet its vacuum step lies 0.21 ± 0.05 V from that of the stack with no layer, for an unknown cause. So the zero of these shifts is unsure by about that much, and those from the blank were mostly more negative than the measured ones.", "threshold_shift_of_all_cells_V": {"mean": -0.301, "standard_error": 0.076, "cells": 128, "mean_from_the_stack_with_no_layer": -0.088}, "r2SCAN": {"vacuum_step_hafnia_less_silica_eV": -0.795, "slab_gap_eV": 4.502, "highest_filled_state_shares": {"Si": 0.0, "O": 0.92, "Hf": 0.07, "Sm": 0.0, "Gd": 0.01}, "lowest_empty_state_shares": {"Si": 0.0, "O": 0.15, "Hf": 0.85, "Sm": 0.0, "Gd": 0.0}, "threshold_shift_V": -1.163, "largest_force_left_eV_per_angstrom": 0.061, "dopants": {"Gd": {"effective_coordination_number": 4.28, "oxygen_bond_angstrom": 2.225, "share_of_its_oxygens_on_Si": 0.8, "share_of_its_oxygens_on_Hf": 0.4}, "Sm": {"effective_coordination_number": 5.46, "oxygen_bond_angstrom": 2.313, "share_of_its_oxygens_on_Si": 0.5, "share_of_its_oxygens_on_Hf": 0.7}}, "Si_O_Si_bridges": 42, "oxygens_on_one_Si": 12, "O_O_bonds": 0}, "structure_from_the_learned_potentials": {"cell_angstrom": [10.5, 10.5, 28.0], "elements": "Si Si Si O Si O Si O O O O Si Si Si Si O O Si O Si Si O O Si O Si O O Si O O Si O Si O Si Si O Si Si Si O O O O O O O O Si O O O O Si O O O O O O O O O O O O O O O O O O Hf Hf O O O O O O O O O Hf O O O O O O O O Hf O O O Hf O Hf O O Hf O Hf Hf Hf O O O Hf O O Hf Hf O O Hf O O Hf Hf O O O Hf Hf O O Hf Hf O Hf O O O O Hf Hf O O Hf O O Sm Gd O O O O O Sm Gd O", "tags": "1011110001110111010111011010011010000100011100000101010010010000010101112111121121112221222121112212112211222222221122221121211112112121121212211111111111", "positions_angstrom": [[3.516, 5.433, 11.303], [4.583, 10.281, 6.269], [5.898, 7.272, 11.367], [10.094, 1.869, 12.027], [8.802, 8.5, 12.035], [8.591, 3.694, 10.152], [7.96, 3.932, 8.655], [3.571, 0.845, 5.511], [2.392, 4.998, 7.773], [2.44, 1.917, 12.528], [5.944, 7.045, 9.774], [9.036, 4.883, 11.176], [2.43, 1.911, 6.028], [3.172, 0.935, 11.556], [4.867, 2.862, 10.629], [2.812, 0.908, 9.971], [4.439, 0.126, 7.872], [10.017, 3.732, 15.49], [9.932, 1.533, 7.528], [6.932, 3.501, 12.588], [8.774, 1.153, 11.585], [4.944, 6.054, 11.88], [4.771, 2.489, 9.05], [3.843, 8.91, 12.907], [6.166, 3.612, 11.143], [3.667, 1.329, 8.674], [3.091, 6.295, 9.961], [2.744, 3.464, 5.6], [8.448, 7.494, 6.826], [10.485, 5.017, 11.834], [2.969, 9.92, 12.034], [3.612, 7.319, 6.556], [2.462, 5.303, 12.508], [7.721, 10.218, 6.088], [0.664, 5.128, 5.907], [2.115, 6.365, 8.605], [6.062, 6.389, 8.295], [6.104, 3.783, 13.911], [2.249, 4.91, 6.148], [8.604, 1.15, 8.381], [9.87, 1.815, 5.924], [3.652, 3.89, 10.827], [9.725, 8.411, 10.689], [8.744, 6.152, 10.182], [9.361, 3.34, 5.586], [0.924, 1.578, 5.459], [7.606, 2.42, 8.196], [9.434, 7.773, 8.104], [8.337, 8.736, 5.786], [9.781, 7.232, 9.562], [4.711, 6.505, 7.434], [4.754, 1.464, 11.52], [7.852, 10.403, 7.7], [8.419, 10.112, 12.256], [9.651, 4.77, 6.33], [9.295, 4.494, 7.902], [0.704, 6.533, 9.352], [6.132, 10.405, 5.742], [3.072, 6.178, 5.5], [8.061, 4.662, 12.454], [4.128, 8.732, 5.97], [7.008, 7.414, 7.52], [8.808, 6.131, 5.996], [6.715, 4.896, 8.284], [2.352, 7.602, 7.566], [9.708, 8.011, 13.292], [8.712, 0.802, 5.344], [5.109, 8.592, 11.93], [2.51, 1.845, 7.655], [8.722, 0.863, 9.98], [7.399, 7.65, 11.932], [7.514, 1.906, 12.43], [8.632, 1.716, 22.582], [3.534, 6.867, 18.458], [8.66, 0.067, 18.491], [6.623, 7.442, 18.088], [4.464, 10.293, 16.793], [8.601, 3.467, 20.628], [6.304, 6.379, 15.611], [6.531, 1.365, 15.28], [0.947, 8.702, 22.656], [4.022, 7.615, 16.585], [7.564, 1.97, 18.118], [2.371, 1.863, 17.642], [4.756, 5.204, 21.112], [8.635, 8.709, 22.592], [8.599, 10.456, 20.636], [8.452, 3.82, 15.271], [5.876, 3.458, 20.816], [3.386, 1.709, 22.594], [8.604, 6.967, 20.626], [4.64, 1.629, 18.912], [0.631, 6.961, 20.827], [3.666, 3.488, 18.201], [5.165, 3.327, 16.857], [9.889, 5.337, 19.003], [3.387, 8.7, 22.582], [7.345, 6.958, 22.208], [1.621, 7.138, 18.324], [10.012, 5.213, 21.113], [0.282, 2.38, 14.979], [4.232, 8.718, 19.04], [7.34, 3.462, 22.208], [3.352, 6.938, 20.634], [8.417, 6.826, 18.507], [3.362, 0.001, 18.477], [10.012, 8.708, 21.125], [3.346, 10.461, 20.637], [3.347, 3.449, 20.628], [3.385, 5.196, 22.588], [10.012, 1.71, 21.12], [0.945, 1.711, 22.65], [0.942, 5.21, 22.646], [7.343, 10.46, 22.216], [6.036, 8.228, 16.428], [7.607, 4.834, 17.73], [0.624, 3.46, 20.83], [2.096, 10.456, 22.226], [6.196, 8.706, 22.64], [0.625, 10.458, 20.842], [8.871, 3.486, 18.516], [6.606, 4.482, 15.802], [6.191, 5.209, 22.637], [1.357, 10.243, 14.934], [8.632, 5.217, 22.579], [0.761, 5.938, 17.074], [5.96, 1.246, 17.098], [4.489, 9.558, 14.266], [6.97, 10.006, 17.572], [2.095, 6.952, 22.219], [2.738, 8.888, 15.588], [2.542, 4.92, 17.347], [4.755, 1.71, 21.118], [1.899, 9.773, 17.34], [6.193, 1.715, 22.641], [9.923, 1.68, 19.007], [9.429, 6.955, 16.774], [4.763, 8.704, 21.115], [0.954, 0.976, 16.408], [5.871, 10.459, 20.832], [1.204, 7.45, 15.576], [2.096, 3.456, 22.217], [5.877, 6.954, 20.817], [4.538, 5.183, 19.017], [9.615, 8.715, 15.47], [0.961, 3.255, 12.889], [9.709, 0.078, 16.729], [7.405, 8.992, 15.042], [10.355, 3.834, 17.081], [9.342, 8.692, 18.941], [2.816, 7.88, 13.588], [0.997, 6.581, 13.415], [6.524, 0.032, 13.746], [0.407, 4.938, 14.818]]}, "structure_after_r2SCAN": {"cell_angstrom": [10.5, 10.5, 28.0], "elements": "Si Si Si O Si O Si O O O O Si Si Si Si O O Si O Si Si O O Si O Si O O Si O O Si O Si O Si Si O Si Si Si O O O O O O O O Si O O O O Si O O O O O O O O O O O O O O O O O O Hf Hf O O O O O O O O O Hf O O O O O O O O Hf O O O Hf O Hf O O Hf O Hf Hf Hf O O O Hf O O Hf Hf O O Hf O O Hf Hf O O O Hf Hf O O Hf Hf O Hf O O O O Hf Hf O O Hf O O Sm Gd O O O O O Sm Gd O", "tags": "1011110001110111010111011010011010000100011100000101010010010000010101112111121121112221222121112212112211222222221122221121211112112121121212211111111111", "positions_angstrom": [[3.51, 5.398, 11.295], [4.583, 10.281, 6.269], [5.854, 7.272, 11.344], [10.134, 1.845, 11.993], [8.725, 8.568, 11.976], [8.583, 3.699, 10.147], [7.96, 3.932, 8.655], [3.571, 0.845, 5.511], [2.392, 4.998, 7.773], [2.501, 1.847, 12.606], [5.904, 7.058, 9.753], [9.015, 4.9, 11.149], [2.43, 1.911, 6.028], [3.164, 0.902, 11.552], [4.866, 2.838, 10.631], [2.799, 0.947, 9.971], [4.439, 0.126, 7.872], [9.85, 3.784, 15.418], [9.932, 1.533, 7.528], [6.906, 3.569, 12.564], [8.773, 1.198, 11.571], [4.944, 6.021, 11.846], [4.771, 2.489, 9.05], [3.76, 8.9, 12.874], [6.166, 3.606, 11.098], [3.667, 1.329, 8.674], [3.099, 6.259, 9.948], [2.744, 3.464, 5.6], [8.448, 7.494, 6.826], [10.471, 4.976, 11.777], [2.913, 9.867, 11.924], [3.612, 7.319, 6.556], [2.454, 5.287, 12.493], [7.721, 10.218, 6.088], [0.664, 5.128, 5.907], [2.115, 6.365, 8.605], [6.062, 6.389, 8.295], [6.0, 3.859, 13.828], [2.249, 4.91, 6.148], [8.604, 1.15, 8.381], [9.87, 1.815, 5.924], [3.633, 3.842, 10.844], [9.694, 8.455, 10.66], [8.742, 6.172, 10.159], [9.361, 3.34, 5.586], [0.924, 1.578, 5.459], [7.606, 2.42, 8.196], [9.434, 7.773, 8.104], [8.337, 8.736, 5.786], [9.784, 7.255, 9.562], [4.711, 6.505, 7.434], [4.768, 1.416, 11.512], [7.852, 10.403, 7.7], [8.348, 10.171, 12.2], [9.651, 4.77, 6.33], [9.295, 4.494, 7.902], [0.717, 6.569, 9.375], [6.132, 10.405, 5.742], [3.072, 6.178, 5.5], [8.007, 4.754, 12.409], [4.128, 8.732, 5.97], [7.008, 7.414, 7.52], [8.808, 6.131, 5.996], [6.715, 4.896, 8.284], [2.352, 7.602, 7.566], [9.591, 8.079, 13.239], [8.712, 0.802, 5.344], [5.039, 8.558, 11.932], [2.51, 1.845, 7.655], [8.721, 0.886, 9.972], [7.348, 7.704, 11.854], [7.55, 1.999, 12.42], [8.413, 1.827, 22.447], [3.34, 6.975, 18.355], [8.443, 0.185, 18.374], [6.473, 7.559, 17.941], [4.273, 10.401, 16.697], [8.382, 3.578, 20.493], [6.102, 6.472, 15.505], [6.342, 1.464, 15.175], [0.728, 8.813, 22.52], [3.85, 7.723, 16.503], [7.353, 2.065, 18.014], [2.203, 1.957, 17.55], [4.537, 5.315, 20.977], [8.416, 8.819, 22.456], [8.38, 10.566, 20.501], [8.286, 3.882, 15.19], [5.657, 3.568, 20.68], [3.167, 1.82, 22.459], [8.386, 7.077, 20.491], [4.457, 1.738, 18.796], [0.412, 7.071, 20.691], [3.497, 3.597, 18.086], [4.988, 3.427, 16.74], [9.679, 5.417, 18.891], [3.168, 8.81, 22.447], [7.126, 7.068, 22.073], [1.436, 7.201, 18.214], [9.793, 5.323, 20.978], [0.141, 2.443, 14.91], [4.042, 8.825, 18.921], [7.121, 3.573, 22.073], [3.134, 7.049, 20.499], [8.235, 6.914, 18.389], [3.184, 0.113, 18.372], [9.793, 8.818, 20.99], [3.127, 10.572, 20.502], [3.128, 3.559, 20.493], [3.166, 5.306, 22.453], [9.793, 1.821, 20.985], [0.726, 1.821, 22.515], [0.723, 5.321, 22.511], [7.124, 10.57, 22.081], [5.85, 8.339, 16.302], [7.417, 4.928, 17.601], [0.405, 3.571, 20.694], [1.878, 10.566, 22.09], [5.977, 8.816, 22.505], [0.406, 10.568, 20.707], [8.663, 3.57, 18.406], [6.438, 4.592, 15.724], [5.972, 5.319, 22.502], [1.202, 10.325, 14.865], [8.413, 5.327, 22.444], [0.586, 5.984, 16.983], [5.764, 1.352, 16.982], [4.346, 9.629, 14.213], [6.788, 10.114, 17.414], [1.876, 7.062, 22.084], [2.565, 8.97, 15.523], [2.355, 4.979, 17.224], [4.536, 1.82, 20.983], [1.714, 9.867, 17.265], [5.974, 1.826, 22.506], [9.706, 1.79, 18.902], [9.259, 6.966, 16.678], [4.544, 8.814, 20.98], [0.799, 1.057, 16.347], [5.652, 10.57, 20.696], [1.074, 7.52, 15.529], [1.877, 3.567, 22.082], [5.658, 7.065, 20.682], [4.34, 5.288, 18.893], [9.45, 8.808, 15.434], [1.005, 3.244, 12.887], [9.534, 0.246, 16.658], [7.2, 9.081, 14.92], [10.17, 3.877, 17.012], [9.125, 8.801, 18.775], [2.733, 7.897, 13.571], [0.886, 6.617, 13.339], [6.356, 0.15, 13.606], [0.269, 4.994, 14.802]]}, "notes_on_the_results": {"known_limit": "Where our DFT code holds a lanthanide's 4f shell in the core, it uses pslibrary's PAW files with an added f projector. That projector was set by agreement with VASP, so a repeat in VASP isn't wholly independent. "}, "run_times": ["melt and quench of 2 cells with the learned potential PET-MAD, 64 runs (154 atoms): 2,703 to 4,880 s each on 4 vCPUs (AMD EPYC).", "r²SCAN relaxation in VASP, 128 runs (154 atoms): 825 to 3,685 s each on 16 vCPUs (AMD EPYC, Intel Xeon).", "HSE06 single point in VASP, 4 runs (154 atoms): 1,452 to 1,565 s each on 16 vCPUs (AMD EPYC)."]}